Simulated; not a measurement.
{"fragment": "CCCC", "formula": "C4", "face": "ScSi(010)", "about": "Part of a network of reactions for the thermal atomic layer deposition of ScSi on itself. The slab was cut from the crystal at rev-vdW-DF2's lattice (a = 3.975, b = 9.870, c = 3.658 Å), and is 7.6 Å thick, with its lowest 50% of atoms held and Sc and Si outermost. In rev-vdW-DF2 it had the lowest surface energy of 26 endings of 9 low-index faces that aren't polar, each in its smallest cell, at chemical potentials midway between those of the film's equilibria with its two neighbouring solids. In rev-vdW-DF2's tests of this slab with Cl, CO and an adatom, a finer k-mesh than the energies' moved an energy of adsorption by up to 0.01 eV (0.6%), a wider cell (where the site was the same) by 0.007 eV (0.3%), and more held layers by 0.02 eV (1.1%), where the percentages are of those energies' mean size. Its low work function can bring the program's warning of density in the vacuum, but 7.5 Å more vacuum moved the energies of HN(CH₃)₂, CH₃ and Br by at most 0.001 eV (0.1% of their binding).", "method": "Plane-wave PAW DFT. rev-vdW-DF2 made the structures and vibrations, from starts that learned potentials proposed, and r²SCAN+rVV10, optB88-vdW and RPBE are single points on those structures. optB88-vdW is close kin to rev-vdW-DF2, so their agreement shows little, and RPBE has no dispersion, so it binds large fragments too weakly. A star marks what is adsorbed. Each fragment is alone in its cell on a clean face, where a film that grows is crowded and rough. Energies are electronic, with no zero-point energy unless they say so. The slab is Sc32Si32, with its lowest 32 atoms held, in a cell of 1.16 nm² by 22.5 Å, with a dipole correction. Its k-mesh is 2×2 shifted for structures and 3×3 for energies, which are extrapolated from a Gaussian smearing of 0.2 eV. Each energy had a search for lower electronic states. rev-vdW-DF2's also tested for a magnet, and the other methods have spin only where it found one. Free molecules and solids were relaxed in rev-vdW-DF2 too, in cells and meshes of their own, and each method has one cutoff for them and the slab. Atoms count as bonded within 1.22 times the sum of their covalent radii plus 0.1 Å, and hollows of different stacking aren't told apart. Wavenumbers are with the slab held still, so by the reduced mass the stretch of a bond to one of its atoms is too low, by up to about half where that atom is much the lighter.", "search": "The learned potential PET-MAD relaxed 112 starts, which were made by docking it at random sites. It then tried 64 changes to the lowest. Another learned potential relaxed 144 more starts. DFT relaxed 3 of the proposed structures.", "known_errors": ["Against 9 binding energies of H, O and small molecules on Ru, Rh and Ir, derived from measurements, the mean absolute error was 0.33 eV (29% of the mean size) in rev-vdW-DF2, 0.49 (43%) in r²SCAN+rVV10, 0.33 (29%) in optB88-vdW and 0.29 (25%) in RPBE. In rev-vdW-DF2, all of them were too strong. RPBE's error is mostly that of NH₃ and two alkanes, which it binds too weakly or not at all. In rev-vdW-DF2, 7 differences between them of over 0.2 eV (0.61 on average) were 25% off, and 100% had the right sign. So rev-vdW-DF2 missed our pass mark (0.2 eV and 25%, with differences under 50% off and 85% right in sign). Trends between faces are barely tested. No measured case had a halogen, a precursor or a large ligand, or was on Mo or a compound.", "No measured case had B, Si, P, a bare cluster or a C–C scission, and the error in an energy of formation grows with each atom.", "A random 75 early fragments were searched again, about three times as hard and from another seed. In rev-vdW-DF2 that found a state over 0.1 eV lower (3% of a mean formation energy) in 6 of them, by at most 0.8 eV. The larger ones among them had had about 50 to 65 starts on PET-MAD, where later ones have 112."], "first_starts_that_became_something_else_on_PET-MAD": {"cyclo[CCCC]*": 1}, "formation_energy_eV": {"reaction": "4 CH4(g) → CCCC* + 8 H2(g)", "rev-vdW-DF2": 6.75, "r²SCAN+rVV10": 7.47, "optB88-vdW": 6.47, "RPBE": 7.56, "range": "1.09 eV, 15% of their mean size (1.00 eV without RPBE)", "signs": "agree"}, "formation_energy_per_atom_eV": {"rev-vdW-DF2": 1.69, "r²SCAN+rVV10": 1.87, "optB88-vdW": 1.62, "RPBE": 1.89}, "in_rev-vdW-DF2": {"bonded": "C to 2 Sc (×2); C to 1 Sc (×2)", "bonds_to_the_slab_Å": {"C1–Sc(s)": [2.29, 2.54], "C2–Sc(s)": [2.34], "C3–Sc(s)": [2.34], "C4–Sc(s)": [2.29, 2.54]}, "own_bonds_Å": {"C1–C2": 1.27, "C2–C3": 1.36, "C3–C4": 1.27}, "bader_charge_e": -1.63, "bader_charges_e": {"C1": -0.4, "C2": -0.41, "C3": -0.41, "C4": -0.4}, "work_function_eV": {"clean": 2.93, "with_it": 3.83}, "d_band_centre_of_the_bonded_atoms_when_clean_eV": 1.37, "largest_move_of_a_slab_atom_Å": 0.32, "wavenumbers_cm-1": "93 164 206 272 296 320 432 487 574 994 1786 1882", "poses_and_their_eV_above_it_on_the_structures_mesh": [["C to 2 Sc and 1 Si (×2); C to 2 Sc (×2)", -0.02], ["C to 2 Sc (×2); C to 1 Sc (×2)", 0.0], ["C to 2 Sc and 1 Si (×2); C to 2 Sc (×2)", 0.07]], "structure_Å": "C1 0.00 0.00 1.87; C2 0.79 0.86 2.37; C3 1.71 1.86 2.37; C4 2.50 2.72 1.87; Sc(s) 1.25 1.36 0.13; Sc(s) -1.10 -1.19 0.25; Sc(s) 3.60 3.91 0.25"}, "run_times": ["a search for a fragment's poses with the learned potential PET-MAD (68 atoms): 277 s on 16 vCPUs (Intel Xeon).", "relaxations with a learned potential, and not DFT (68 atoms): 22 s on one shared H100.", "rev-vdW-DF2 relaxation of a slab, 4 runs (64 to 68 atoms): 66 to 129 s each on 16 vCPUs (AMD EPYC, Intel Xeon).", "rev-vdW-DF2 single point on a slab, with a search for lower electronic states, 4 runs (64 to 68 atoms): 38 to 347 s each on 16 vCPUs (AMD EPYC, Intel Xeon).", "r²SCAN+rVV10 single point on a slab, with a search for lower electronic states, 2 runs (64 to 68 atoms): 181 to 267 s each on 16 vCPUs (Intel Xeon).", "optB88-vdW single point on a slab, with a search for lower electronic states, 2 runs (64 to 68 atoms): 47 to 62 s each on 16 vCPUs (AMD EPYC).", "RPBE single point on a slab, with a search for lower electronic states, 2 runs (64 to 68 atoms): 36 to 60 s each on 16 vCPUs (AMD EPYC, Intel Xeon).", "rev-vdW-DF2 force constants of an adsorbate by finite differences in the DFT code (68 atoms): 224 s on 16 vCPUs (AMD EPYC)."]}